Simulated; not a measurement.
{"formula": "Sr3B6O11F2", "space_group": "P2_1", "property": "point defect", "of": {"defect": "interstitial O"}, "method": {"name": "r²SCAN supercell at one k-point, searched from several starting structures in PBEsol, relaxed in VASP, given its energies by single points in our DFT code, corrected for its size, and set against HSE06's band edges", "program": "VASP 6.6.1 for the supercells' structures, with our DFT code for their energies, our DFT code for the band edges and the permittivity, and pydefect 0.10.1 for the correction", "known_error": "This sort of defect wasn't checked systematically, but donors' levels deeper than 0.1 eV were 0.4 eV from measured ones on average, and anion vacancies' 0.6 eV; formation energies were 0.5 eV off for Schottky and Frenkel pairs, nearly all in halides, and a like calculation of neutral oxygen vacancies was 0.8 eV off. All those tests but the oxygen vacancies' had VASP's energies for the supercells, and not our DFT code's. The cells weren't relaxed again in our DFT code, which would usually change the energies only slightly. A capture's relaxation and emission peak are more sensitive to that."}, "notes": ["Charges from +2 to −2 were calculated, in a supercell of 88 atoms whose images lie 10.2 Å apart. There, at one mean-value k-point, away from Γ, VASP relaxed 23 defect structures with PBEsol, and then, with r²SCAN, the best at each charge that the defect held. A relaxation stops, often at its first step in the second functional, once it is predicted to gain under 4 meV more in the first or 8 meV in the second, and that gain is counted. One that runs out of steps may have up to 50 meV left. The size correction (after Kumagai and Oba) uses a static permittivity of 7.3 to 8.6 by axis.", "The remaining notes are on the crystal's structure and ground state.", "The gap in r²SCAN is typically 20 to 30% too narrow, by our tests."], "caution": "Some of these results are doubtful; see the notes after them.", "structure": {"cell": {"a": 6.386, "b": 8.251, "c": 9.391, "beta": 101.55}, "sites": [["Sr", "2a", 0.0192, 0, 0.2369], ["Sr", "2a", 0.4354, 0.6391, 0.4683], ["Sr", "2a", 0.4536, 0.1555, 0.9474], ["B", "2a", 0.0094, 0.3154, 0.4439], ["B", "2a", 0.0698, 0.6382, 0.1436], ["B", "2a", 0.1044, 0.8607, 0.9369], ["B", "2a", 0.1078, 0.0988, 0.6272], ["B", "2a", 0.27, 0.3782, 0.2101], ["B", "2a", 0.3289, 0.8543, 0.7334], ["O", "2a", 0.0135, 0.1935, 0.7277], ["O", "2a", 0.0518, 0.4772, 0.4487], ["O", "2a", 0.0779, 0.0367, 0.9571], ["O", "2a", 0.0881, 0.292, 0.1628], ["O", "2a", 0.136, 0.7843, 0.079], ["O", "2a", 0.1622, 0.2111, 0.5148], ["O", "2a", 0.1809, 0.7518, 0.6281], ["O", "2a", 0.2726, 0.5435, 0.2003], ["O", "2a", 0.2959, 0.8265, 0.8785], ["O", "2a", 0.3075, 0.0237, 0.692], ["O", "2a", 0.4518, 0.295, 0.2727], ["F", "2a", 0.3357, 0.4404, 0.9021], ["F", "2a", 0.3722, 0.9209, 0.3884]], "relaxed_in": "r²SCAN", "starting_structure": "a measured one from the Crystallography Open Database"}, "values": {"host_band_gap_eV": 7.24, "stable_charges": [2, 1, 0, -1, -2], "transition_levels": [{"charges": "+2/+1", "above_valence_band_eV": 0.13, "below_conduction_band_eV": 7.11}, {"charges": "+1/0", "above_valence_band_eV": 1.31, "below_conduction_band_eV": 5.94}, {"charges": "0/-1", "above_valence_band_eV": 2.26, "below_conduction_band_eV": 4.98}, {"charges": "-1/-2", "above_valence_band_eV": 2.77, "below_conduction_band_eV": 4.47}], "formation_energy_with_fermi_level_at_valence_band_top_eV": {"+2": 1.56, "+1": 1.69, "0": 2.99, "-1": 5.25, "-2": 8.02}, "formation_energy_with_fermi_level_in_mid_gap_eV": 0.78, "growth_for_these_energies": {"favours_the_defect": "most", "chemical_potentials_from_elements_at_0_K_eV": {"O": -1.1}, "in_equilibrium_with": ["O₂ gas at 1000 K and 1 bar"]}, "opposite_growth": {"chemical_potentials_from_elements_at_0_K_eV": {"O": -4.38}, "in_equilibrium_with": ["solid SrF₂ from the Materials Project", "solid SrB₂O₄ (structure by analogy)", "solid SrB₆ from the Materials Project"], "adds_to_formation_energy_eV": 3.28}, "unpaired_electrons": {"+2": 0, "+1": 1, "0": 0, "-1": 1, "-2": 0}, "capture_of_a_carrier": {"charge_before": -1, "captures": "electron", "zero_phonon_line_eV": 4.47, "relaxation_energy_eV": null, "mean_phonon_energy_meV": null, "huang_rhys_factor": null, "classical_barrier_to_nonradiative_capture_eV": null, "emission_peak_if_radiative_eV": null, "emission_width_at_300_K_eV": null}}, "ground_state": {"method": "r²SCAN", "program": "our DFT code", "energy_above_hull_meV_per_atom": 0, "magnetic_order": "none"}, "notes_on_the_results": {"notes": ["Aligned by the mean electrostatic potential, HSE06's valence-band top lies 0.88 eV below r²SCAN's, and its conduction-band bottom 0.27 eV above r²SCAN's, whose gap is 6.10 eV with the supercell's settings. Unless it is said below, a deep level stays put while those edges move, so its depth changes by that edge's shift.", "The formation energies and levels are from single points in our DFT code with r²SCAN, at the same k-point, on the structures that VASP relaxed: the perfect cell's and the defect's at charges of +2, +1, 0, −1 and −2. The elements' energies are our DFT code's too, as the chemical potentials are. The structures, the spins, the orbitals that decide which states count and the relaxation that follows a capture are VASP's. So are r²SCAN's own gap and band edges above, and the energy by which the perfect crystal traps a carrier, which therefore compares only roughly with the energies here.", "At a charge of −2, it has 1 B at 1.42 Å, and one F atom has moved 1.4 Å away from it. At a charge of −1, with one unpaired electron and 64% of the atoms' spin on one O, it has 1 B at 1.45 Å, and one F atom has moved 1.0 Å away from it. At a charge of 0, it has 1 O at 1.48 Å. At a charge of +1, with one unpaired electron and 58% of the atoms' spin on one O, it has 1 O at 1.36 Å. At a charge of +2, it has 1 O at 1.34 Å.", "From its element at 0 K, whatever else that would form, it costs 1.10 eV less.", "At a charge of −1 the defect can capture an electron from the conduction-band bottom, which frees 4.47 eV. The energy that the atoms then give to phonons is too sensitive to the small forces that were left on the initial structure, so it isn't given, and nor is what follows from it. Any error in HSE06's gap passes into these energies. The electron is taken from its band's edge, though by this method it first traps itself in this crystal, by perhaps 1.57 eV, which would lower the zero-phonon line by as much.", "That near the valence-band top, and at so high a charge, (+2/+1) may not lie in the gap at all, given the error of the correction for the cell's size.", "F₂ and O₂ are taken as no richer than at 1000 K and 1 bar, and all else is at 0 K. With the Fermi level less than 3.23 eV below the conduction-band bottom its energy is below zero, so it would form until it had pushed the Fermi level back.", "The level (+2/+1) lies inside r²SCAN's own valence band, and would leave the gap if it moved with that edge to HSE06's. By this method, the last hole at a charge of +2 is bound hardly more deeply, if at all, than one that traps itself in the perfect crystal, which gains 1.10 eV with its self-interaction avoided. So it may belong or pass to the host, and that charge may not be stable. Each charge's spin was chosen at a k-point that splits degenerate levels, and in PBEsol unless another came close there, so a higher one may be the true one. Only its likeliest places were calculated, so a lower one may have been missed. Only the nearest neighbours are listed, so longer bonds may be left out. HSE06 often makes so wide a gap too narrow, by a few tenths of an eV or, in the widest, by over 2 eV, so levels may lie further from one edge or both than is given, and one just inside the true gap may be missed. The edges' error also passes into the formation energies of charged states, and of those with a shallow or localised carrier."]}, "run_times": {"this_property": ["Our DFT code, r²SCAN single point (44 atoms, 24 k-points): 37 s on 4 vCPUs (Intel Xeon 6975P-C).", "Our DFT code, HSE06 single point (44 atoms, 12 k-points): 64 s on 16 vCPUs (AMD EPYC).", "Our DFT code, r²SCAN single point with band energies (44 atoms, 36 k-points, bands at 4 k-points): 10 s on 16 vCPUs (AMD EPYC).", "Our DFT code, r²SCAN DFPT Γ-point phonons, permittivity and Born charges with their ground state (44 atoms, 24 k-points, further k-points of its own for the field's response): 3.6 min on 16 vCPUs (AMD EPYC).", "pydefect, finite-size charge corrections, 21 runs: 2 to 3 s each on 4 vCPUs, summing to 43 s.", "Our DFT code, r²SCAN single point, 6 runs (1 k-point): from 40 s (88 atoms) to 83 s (89 atoms, spin-polarised, charged cell) on 4 vCPUs (Intel Xeon), summing to 5.8 min.", "Its runs, timed or not, include those on the perfect crystal, and any on an element, but not those behind its hull of competing phases."]}}